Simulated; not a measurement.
{"subject": "A step of wet etching: the Si–N bond of SiF₃–NHSiH₃, attacked in water by H₃O⁺ (hydrolysis), with 4 further water molecules", "context": "The cluster is a free molecule that stands for one site of silicon nitride, with no lattice to hold it. The etchant is met in acid baths. Clusters and etchants are crossed systematically, so this needn't be a workable etch, and one step's rate isn't a film's etch rate.", "cluster_smiles": "F[Si:1](F)(F)[NH:2][SiH3]", "etchant_smiles": "[OH3+:3]", "numbered_atoms": "1 is the centre, 2 leaves it, and 3 or an atom like it attacks. Protons on N, O, S and halogens are free to move, so the names are of the starting forms.", "total_charge": 1, "method": {"search": "A learned potential (OrbMol-v2), with a correction for the solvent that we fitted to DFT, searched at random for the complexes, intermediates and saddles, with protons passing directly or by way of the other molecules. It kept only paths on which the named etchant breaks the named bond, though a water may bind the centre too, and which leave the cluster's other bonds whole. So an attack by another of the molecules, on another bond or on a capping group may be faster. Most of that search ran on a quicker network that we taught to copy the potential, which then refined the lowest. All structures are closed shells, so no path by way of radicals, or of the solid's own electrons and holes, was searched.", "structures_and_vibrations": "B3LYP-D4 in PySCF, in a C-PCM continuum of water with SMD's radii (but at least 2 Å for metals), then converged the lowest candidates, followed each saddle downhill to both its ends by relaxations in short steps, and gave the vibrations, by differences of its forces. Its basis is def2-SVP on H to F, and def2-TZVP on heavier atoms without the main groups' f functions, with diffuse functions on N, chalcogens and halogens. Every structure, vibration and energy here is from DFT or beyond. ", "energies": "Final energies are single points by PySCF, in the def2-TZVPD basis with density fitting, in SMD's continuum of water at 25 °C, with SMD18's radii for Br and I and at least 2 Å for each metal. Elements past Kr have def2's scalar-relativistic core potentials, and there is no other relativity, no spin–orbit coupling and no counterpoise correction. The second continuum is C-PCM, with 1.2 times the van der Waals radii (1.32 Å for H, and at least 2.4 Å for metals) and no surface tensions. The values in a vacuum are on the same structures. There most ions with two or more negative charges don't bind their last electrons, which only the basis holds in. CCSD(T) is a composite estimate of its basis limit in a vacuum, with ωB97M-V's solvation energy added: Hartree–Fock in quadruple zeta, MP2's correlation extrapolated from triple and quadruple zeta (both by PySCF), and Psi4's DLPNO-CCSD(T) less its local MP2 in triple zeta, with its normal cut-offs, but for a tight one on pairs and looser ones on triples. The bases are jun-cc-pV(n+d)Z for H, B to F and Al to Cl, cc-pwCVnZ for the d block, and aug-cc-pwCVnZ less its highest diffuse shell for the heavier p block, with core potentials from Cu on. The d block's outer cores and the heavier p block's d shells are correlated, and other cores are frozen. On 14 small reactions of ours, the local approximation was 0.014 eV (0.6% of their mean size) from canonical CCSD(T) on average, and at most 0.04 eV (3%), and bound every complex a little too weakly.", "charges_and_bond_orders": "Charges, Wiberg's bond orders (both in intrinsic atomic orbitals) and frontier levels are ωB97M-V's in SMD. Atoms are numbered by their lines in that point's own structure, and angles are in degrees.", "free_energies": "A free energy adds to each method's energy the zero-point and thermal terms of a rigid rotor and harmonic oscillator, with Grimme's free-rotor entropy for soft modes, at 1 mol/L. Each state is the lowest arrangement that was found for it, with no symmetry number or entropy of conformers, so values are for one bond. Changes of conformer and of hydrogen bonds, the moves of protons away from an intermediate's centre or within the reactants' and products' complexes, and a metal's uptake of water are all taken to be fast.", "barriers_and_rates": "The barrier is the largest rise in free energy along the path, from the separate reactants, their complex, or any intermediate that is reached before that rise's top. B3LYP-D4, with estimated thermal terms, judges which minima off the path are so reached. But where such a minimum seemed deep enough to raise the barrier, and its way in lay within about 30 kJ/mol of that top, ωB97M-V at 25 °C settles it for all methods. Every method's barrier is along the path that is lowest by ωB97M-V, which needn't be its own lowest. Rates are Eyring's, with no tunnelling or recrossing. The continuum is that of pure water at 25 °C at every temperature, which is a rough stand-in for a hot or concentrated bath, and its own entropy is counted in the energy. Bringing molecules together costs a gas's entropy here, so a barrier from the separate reactants probably grows too fast with temperature, by roughly 15 kJ/mol in 100 K, and these rates give no reliable activation energy."}, "known_errors": "These calculations missed their check against measurements, in every method. On 31 measured rates of molecules in water, ωB97M-V's barriers are 13 kJ/mol (17%) off on average, which is over a hundredfold in rate. It orders 49 of 53 clearly different pairs of molecules' rates rightly, but its differences are about as far off as the measured ones are large. Against 19 etch rates of Si, Ge and their compounds, each taken as one site's barrier, it's 27 kJ/mol (30%) off, and orders only 16 of 21 clear pairs rightly, so it doesn't predict selectivities. Its 22 activation energies are 30 kJ/mol (51%) too low on average. No molecule tested an oxidation, fluoride's attack on Si, or any bond of Si or Ge but Si–O, and nothing tested HfO₂, ZrO₂, a low-k film or any III–V compound but AlN. For Si–N bonds, ωB97M-V's barriers are 38 kJ/mol (40%) too low on average against six etch rates of silicon nitride, and they wrongly make it faster than silica in dilute HF. H₃O⁺ has to stay beside the bond, and one of its own few waters attacks, so its barrier is probably higher than in a bath. Water's own path also runs in such a bath, so a barrier above water's doesn't mean that this etchant slows the step. In our own tests, three new searches in place of the one, with an earlier and less thorough way of following them up, moved 102 barriers by 4 kJ/mol (6%) on average, 13 of them by over 10, and by at most 26. Converging and vibrating the structures again in a triple-zeta basis on every atom moved 21 smaller cases' barriers by 1.2 kJ/mol (1.4%) on average, and by at most 4. The forces leave out the grid's response. Adding it, on a finer grid, moved 34 structures' free energies by 0.3 kJ/mol on average (0.4% of a typical barrier), and by at most 3.", "separate_reactants": {"about": "The zero of every level is the cluster alone at 1 mol/L, and the etchant together with its waters at 1 mol/L, each in the continuum.", "cluster": {"centre": "Si2", "centre's_charge": 2.09, "centre's_neighbours": [{"atoms": "Si2–N5", "group": "NH(Si), which leaves", "length_ang": 1.665, "bond_order": 0.86, "charge": -1.22, "hydrogen_bonds_accepted": 0}, {"atoms": "Si2–F1", "group": "F", "length_ang": 1.595, "bond_order": 0.65, "charge": -0.57, "hydrogen_bonds_accepted": 0, "angle_from_the_leaving_atom": 115}, {"atoms": "Si2–F3", "group": "F", "length_ang": 1.59, "bond_order": 0.65, "charge": -0.57, "hydrogen_bonds_accepted": 0, "angle_from_the_leaving_atom": 111}, {"atoms": "Si2–F4", "group": "F", "length_ang": 1.592, "bond_order": 0.65, "charge": -0.57, "hydrogen_bonds_accepted": 0, "angle_from_the_leaving_atom": 113}], "highest_filled_eV": -10.574, "lowest_empty_eV": 0.729, "imaginary_modes_counted_as_real_per_cm": ["52i"]}, "etchant_with_its_waters": {"molecules": "H₃O⁺ + 4 H₂O", "highest_filled_eV": -11.973}}, "mechanism": "associative: the centre takes a new group, and the bond breaks afterwards", "lowest_path_found": [{"point": "the reactants' complex", "molecules": "Si₂H₄NF₃ + H₃O⁺ + 4 H₂O", "free_energy_at_25_C_kJ_per_mol": {"ωB97M-V": 27.4, "PBE0-D3(BJ)": 23.8, "r²SCAN-D4": 24.6, "LC-ωPBE-D3(BJ)": 27.0, "ωB97M-V in C-PCM": 36.2}, "energy_without_thermal_terms_by_ωB97M-V_kJ_per_mol": -25.4, "centre": "Si2", "centre's_charge": 2.07, "centre's_neighbours": [{"atoms": "Si2–N5", "group": "NH(Si), which leaves", "length_ang": 1.66, "bond_order": 0.87, "charge": -1.22, "hydrogen_bonds_accepted": 0}, {"atoms": "Si2–F1", "group": "F", "length_ang": 1.591, "bond_order": 0.66, "charge": -0.57, "hydrogen_bonds_accepted": 0, "angle_from_the_leaving_atom": 112}, {"atoms": "Si2–F3", "group": "F", "length_ang": 1.595, "bond_order": 0.65, "charge": -0.56, "hydrogen_bonds_accepted": 0, "angle_from_the_leaving_atom": 113}, {"atoms": "Si2–F4", "group": "F", "length_ang": 1.597, "bond_order": 0.64, "charge": -0.57, "hydrogen_bonds_accepted": 0, "angle_from_the_leaving_atom": 116}], "imaginary_modes_counted_as_real_per_cm": ["11i"]}, {"point": "saddle 1", "what": "Between the two ends of its descents, Si2–O9 forms.", "unstable_mode_per_cm": "132i", "that_mode_mostly_changes": ["Si2–O9"], "free_energy_at_25_C_kJ_per_mol": {"ωB97M-V": 38.3, "PBE0-D3(BJ)": 41.2, "r²SCAN-D4": 37.0, "LC-ωPBE-D3(BJ)": 39.3, "ωB97M-V in C-PCM": 58.7}, "energy_without_thermal_terms_by_ωB97M-V_kJ_per_mol": -28.2, "centre": "Si2", "centre's_charge": 2.01, "centre's_neighbours": [{"atoms": "Si2–N5", "group": "NH(Si), which leaves", "length_ang": 1.684, "bond_order": 0.84, "charge": -1.19, "hydrogen_bonds_accepted": 0}, {"atoms": "Si2–F1", "group": "F", "length_ang": 1.608, "bond_order": 0.63, "charge": -0.58, "hydrogen_bonds_accepted": 0, "angle_from_the_leaving_atom": 122}, {"atoms": "Si2–F3", "group": "F", "length_ang": 1.607, "bond_order": 0.63, "charge": -0.58, "hydrogen_bonds_accepted": 0, "angle_from_the_leaving_atom": 122}, {"atoms": "Si2–F4", "group": "F", "length_ang": 1.636, "bond_order": 0.58, "charge": -0.6, "hydrogen_bonds_accepted": 0, "angle_from_the_leaving_atom": 99}, {"atoms": "Si2–O9", "group": "OH₂", "length_ang": 2.238, "bond_order": 0.23, "charge": -0.69, "hydrogen_bonds_accepted": 1, "angle_from_the_leaving_atom": 84}], "other_imaginary_modes_counted_as_real_per_cm": ["17i"]}, {"point": "intermediate 1", "what": "an adduct", "molecules": "Si₂H₆NOF₃ + H₃O⁺ + 3 H₂O", "free_energy_at_25_C_kJ_per_mol": {"ωB97M-V": 36.4, "PBE0-D3(BJ)": 34.5, "r²SCAN-D4": 29.5, "LC-ωPBE-D3(BJ)": 33.4, "ωB97M-V in C-PCM": 52.5}, "energy_without_thermal_terms_by_ωB97M-V_kJ_per_mol": -34.7, "centre": "Si2", "centre's_charge": 1.99, "centre's_neighbours": [{"atoms": "Si2–N5", "group": "NH(Si), which leaves", "length_ang": 1.736, "bond_order": 0.73, "charge": -1.18, "hydrogen_bonds_accepted": 1}, {"atoms": "Si2–F1", "group": "F", "length_ang": 1.68, "bond_order": 0.53, "charge": -0.64, "hydrogen_bonds_accepted": 0, "angle_from_the_leaving_atom": 93}, {"atoms": "Si2–F3", "group": "F", "length_ang": 1.63, "bond_order": 0.62, "charge": -0.59, "hydrogen_bonds_accepted": 0, "angle_from_the_leaving_atom": 124}, {"atoms": "Si2–F4", "group": "F", "length_ang": 1.685, "bond_order": 0.51, "charge": -0.63, "hydrogen_bonds_accepted": 0, "angle_from_the_leaving_atom": 92}, {"atoms": "Si2–O10", "group": "OH₂", "length_ang": 1.758, "bond_order": 0.53, "charge": -0.7, "hydrogen_bonds_accepted": 0, "angle_from_the_leaving_atom": 119}]}, {"point": "saddle 2", "what": "Between the two ends of its descents, H12 moves from O11 to N5 and H24 moves from O10 to O8.", "unstable_mode_per_cm": "956i", "that_mode_mostly_changes": ["N5–H12", "O11–H12"], "free_energy_at_25_C_kJ_per_mol": {"ωB97M-V": 37.4, "PBE0-D3(BJ)": 30.6, "r²SCAN-D4": 23.3, "LC-ωPBE-D3(BJ)": 31.2, "ωB97M-V in C-PCM": 47.5}, "energy_without_thermal_terms_by_ωB97M-V_kJ_per_mol": -24.3, "centre": "Si2", "centre's_charge": 2.01, "centre's_neighbours": [{"atoms": "Si2–N5", "group": "NH(Si), which leaves", "length_ang": 1.784, "bond_order": 0.63, "charge": -1.09, "hydrogen_bonds_accepted": 1}, {"atoms": "Si2–F1", "group": "F", "length_ang": 1.677, "bond_order": 0.53, "charge": -0.64, "hydrogen_bonds_accepted": 0, "angle_from_the_leaving_atom": 91}, {"atoms": "Si2–F3", "group": "F", "length_ang": 1.626, "bond_order": 0.63, "charge": -0.58, "hydrogen_bonds_accepted": 0, "angle_from_the_leaving_atom": 122}, {"atoms": "Si2–F4", "group": "F", "length_ang": 1.68, "bond_order": 0.52, "charge": -0.63, "hydrogen_bonds_accepted": 0, "angle_from_the_leaving_atom": 91}, {"atoms": "Si2–O10", "group": "OH₂", "length_ang": 1.725, "bond_order": 0.58, "charge": -0.73, "hydrogen_bonds_accepted": 0, "angle_from_the_leaving_atom": 116}], "other_changing_bonds": [{"atoms": "N5–H12", "length_ang": 1.33, "bond_order": 0.4}, {"atoms": "O8–H24", "length_ang": 1.358, "bond_order": 0.29}, {"atoms": "O10–H24", "length_ang": 1.095, "bond_order": 0.53}, {"atoms": "O11–H12", "length_ang": 1.205, "bond_order": 0.43}]}, {"point": "intermediate 2", "what": "an adduct", "molecules": "Si₂H₆NOF₃ + H₃O⁺ + 3 H₂O", "free_energy_at_25_C_kJ_per_mol": {"ωB97M-V": -3.2, "PBE0-D3(BJ)": -3.2, "r²SCAN-D4": -6.9, "LC-ωPBE-D3(BJ)": -5.8, "ωB97M-V in C-PCM": 5.9}, "energy_without_thermal_terms_by_ωB97M-V_kJ_per_mol": -70.7, "centre": "Si2", "centre's_charge": 2.02, "centre's_neighbours": [{"atoms": "Si2–N5", "group": "NH₂(Si), which leaves", "length_ang": 1.958, "bond_order": 0.45, "charge": -0.95, "hydrogen_bonds_accepted": 0}, {"atoms": "Si2–F1", "group": "F", "length_ang": 1.629, "bond_order": 0.6, "charge": -0.59, "hydrogen_bonds_accepted": 0, "angle_from_the_leaving_atom": 87}, {"atoms": "Si2–F3", "group": "F", "length_ang": 1.668, "bond_order": 0.56, "charge": -0.62, "hydrogen_bonds_accepted": 0, "angle_from_the_leaving_atom": 177}, {"atoms": "Si2–F4", "group": "F", "length_ang": 1.631, "bond_order": 0.59, "charge": -0.59, "hydrogen_bonds_accepted": 0, "angle_from_the_leaving_atom": 87}, {"atoms": "Si2–O11", "group": "OH", "length_ang": 1.65, "bond_order": 0.71, "charge": -0.88, "hydrogen_bonds_accepted": 1, "angle_from_the_leaving_atom": 89}]}, {"point": "held point 1", "what": "No lower saddle was found for this part, in which Si2–N5 breaks. In its place this is the structure relaxed with Si2–N5 held apart, from which DFT falls to the bonded side when it's let go.", "force_left_on_that_bond_eV_per_ang": 0.09, "free_energy_at_25_C_kJ_per_mol": {"ωB97M-V": 8.2, "PBE0-D3(BJ)": 8.9, "r²SCAN-D4": 3.3, "LC-ωPBE-D3(BJ)": 10.3, "ωB97M-V in C-PCM": 22.0}, "energy_without_thermal_terms_by_ωB97M-V_kJ_per_mol": -40.5, "centre": "Si2", "centre's_charge": 2.13, "centre's_neighbours": [{"atoms": "Si2–N5", "group": "NH₂(Si), which leaves", "length_ang": 3.417, "bond_order": 0, "charge": -1.03, "hydrogen_bonds_accepted": 0}, {"atoms": "Si2–F1", "group": "F", "length_ang": 1.591, "bond_order": 0.65, "charge": -0.57, "hydrogen_bonds_accepted": 0, "angle_from_the_leaving_atom": 175}, {"atoms": "Si2–F3", "group": "F", "length_ang": 1.586, "bond_order": 0.66, "charge": -0.56, "hydrogen_bonds_accepted": 0, "angle_from_the_leaving_atom": 73}, {"atoms": "Si2–F4", "group": "F", "length_ang": 1.586, "bond_order": 0.66, "charge": -0.57, "hydrogen_bonds_accepted": 0, "angle_from_the_leaving_atom": 72}, {"atoms": "Si2–O7", "group": "OH", "length_ang": 1.59, "bond_order": 0.82, "charge": -0.91, "hydrogen_bonds_accepted": 1, "angle_from_the_leaving_atom": 74}], "other_imaginary_modes_counted_as_real_per_cm": ["4i"]}, {"point": "the products' complex", "molecules": "SiH₂O₂F₃⁻ + SiH₆N⁺ + H₃O⁺ + 2 H₂O", "free_energy_at_25_C_kJ_per_mol": {"ωB97M-V": -39.3, "PBE0-D3(BJ)": -36.9, "r²SCAN-D4": -44.7, "LC-ωPBE-D3(BJ)": -40.7, "ωB97M-V in C-PCM": -36.0}, "energy_without_thermal_terms_by_ωB97M-V_kJ_per_mol": -111.9, "centre": "Si2", "centre's_charge": 2.01, "centre's_neighbours": [{"atoms": "Si2–N5", "group": "NH₃(Si), which leaves", "length_ang": 3.766, "bond_order": 0, "charge": -0.79, "hydrogen_bonds_accepted": 0}, {"atoms": "Si2–F1", "group": "F", "length_ang": 1.71, "bond_order": 0.48, "charge": -0.62, "hydrogen_bonds_accepted": 1}, {"atoms": "Si2–F3", "group": "F", "length_ang": 1.635, "bond_order": 0.6, "charge": -0.6, "hydrogen_bonds_accepted": 0}, {"atoms": "Si2–F4", "group": "F", "length_ang": 1.697, "bond_order": 0.52, "charge": -0.65, "hydrogen_bonds_accepted": 0}, {"atoms": "Si2–O8", "group": "OH", "length_ang": 1.682, "bond_order": 0.66, "charge": -0.85, "hydrogen_bonds_accepted": 1}, {"atoms": "Si2–O10", "group": "OH", "length_ang": 1.67, "bond_order": 0.69, "charge": -0.89, "hydrogen_bonds_accepted": 1}]}], "barrier": {"at_25_C_kJ_per_mol": {"ωB97M-V": 38.3, "PBE0-D3(BJ)": 41.2, "r²SCAN-D4": 37.0, "LC-ωPBE-D3(BJ)": 39.3, "ωB97M-V in C-PCM": 58.7}, "range_over_the_methods_kJ_per_mol": 21.7, "that_range_as_percent_of_ωB97M-V's_barrier": 57, "by_ωB97M-V_it_runs": "from the separate reactants to saddle 1", "its_parts_by_ωB97M-V_kJ_per_mol": {"energy_in_a_vacuum": 32.6, "the_continuum": -60.8, "zero_point_energy": 12.4, "thermal_enthalpy": -1.6, "minus_T_times_entropy": 55.7}, "the_same_rise_by_the_structures'_B3LYP-D4_kJ_per_mol": 40.2}, "rates": [{"celsius": 25, "barrier_by_ωB97M-V_kJ_per_mol": 38.3, "log10_of_the_rate_per_second_with_1_mol_per_L_of_etchant": {"ωB97M-V": 6.1, "PBE0-D3(BJ)": 5.6, "r²SCAN-D4": 6.3, "LC-ωPBE-D3(BJ)": 5.9, "ωB97M-V in C-PCM": 2.5}, "log10_of_the_dilute_rate_constant_from_the_separate_reactants_by_ωB97M-V_L_per_mol_s": 6.1}, {"celsius": 80, "barrier_by_ωB97M-V_kJ_per_mol": 49.1, "log10_of_the_rate_per_second_with_1_mol_per_L_of_etchant": {"ωB97M-V": 5.6, "PBE0-D3(BJ)": 5.2, "r²SCAN-D4": 5.9, "LC-ωPBE-D3(BJ)": 5.5, "ωB97M-V in C-PCM": 2.6}}, {"celsius": 160, "barrier_by_ωB97M-V_kJ_per_mol": 65.9, "log10_of_the_rate_per_second_with_1_mol_per_L_of_etchant": {"ωB97M-V": 5.0, "PBE0-D3(BJ)": 4.9, "r²SCAN-D4": 5.4, "LC-ωPBE-D3(BJ)": 5.1, "ωB97M-V in C-PCM": 2.8}}], "other_minima": [{"point": "intermediate 3", "what": "an adduct", "molecules": "Si₂H₉NO₂F₃⁺ + 3 H₂O", "free_energy_at_25_C_kJ_per_mol": {"ωB97M-V": -25.9, "PBE0-D3(BJ)": -17.1, "r²SCAN-D4": -26.5, "LC-ωPBE-D3(BJ)": -28.9, "ωB97M-V in C-PCM": -21.8}, "energy_without_thermal_terms_by_ωB97M-V_kJ_per_mol": -98.8, "centre": "Si2", "centre's_charge": 1.96, "centre's_neighbours": [{"atoms": "Si2–N5", "group": "NH₂(Si), which leaves", "length_ang": 1.928, "bond_order": 0.47, "charge": -0.93, "hydrogen_bonds_accepted": 0}, {"atoms": "Si2–F1", "group": "F", "length_ang": 1.663, "bond_order": 0.54, "charge": -0.63, "hydrogen_bonds_accepted": 0, "angle_from_the_leaving_atom": 91}, {"atoms": "Si2–F3", "group": "F", "length_ang": 1.667, "bond_order": 0.55, "charge": -0.63, "hydrogen_bonds_accepted": 0, "angle_from_the_leaving_atom": 90}, {"atoms": "Si2–F4", "group": "F", "length_ang": 1.673, "bond_order": 0.52, "charge": -0.62, "hydrogen_bonds_accepted": 0, "angle_from_the_leaving_atom": 91}, {"atoms": "Si2–O10", "group": "OH₂", "length_ang": 1.839, "bond_order": 0.45, "charge": -0.69, "hydrogen_bonds_accepted": 0, "angle_from_the_leaving_atom": 179}, {"atoms": "Si2–O11", "group": "OH₂", "length_ang": 1.829, "bond_order": 0.45, "charge": -0.72, "hydrogen_bonds_accepted": 0, "angle_from_the_leaving_atom": 88}], "imaginary_modes_counted_as_real_per_cm": ["68i"]}], "net_reaction": {"about": "That bond's reaction with the neutral reagent, between separate molecules in the continuum with no explicit water, each at 1 mol/L but for water, which is pure. Against eight measured equilibria, ωB97M-V's net reactions are 28 kJ/mol (109%) too favourable for the four in which HF replaces a borate's OH, and 6 (47%) off on average for the rest.", "smiles": "F[Si](F)(F)N[SiH3] + O >> N[SiH3] + O[Si](F)(F)F", "free_energy_at_25_C_kJ_per_mol": {"ωB97M-V": -30.4, "PBE0-D3(BJ)": -28.5, "r²SCAN-D4": -34.3, "LC-ωPBE-D3(BJ)": -26.5, "CCSD(T)": -30.7, "ωB97M-V in C-PCM": -35.9}, "energy_without_thermal_terms_by_ωB97M-V_kJ_per_mol": -14.7}, "other_saddles_or_held_points": {"about": "These are the structures' own B3LYP-D4 energies, with no thermal terms, above the reactants' complex. None is on the paths above.", "list": [{"between": ["intermediate 3", "an adduct"], "is_a_saddle": true, "energy_kJ_per_mol": -40.4, "changing_bonds_ang": ["O–H 1.24", "O–H 1.17"]}, {"between": ["intermediate 2", "an adduct"], "is_a_saddle": true, "energy_kJ_per_mol": -22.0, "changing_bonds_ang": ["Si–O 2.83"]}, {"between": ["intermediate 3", "intermediate 2"], "is_a_saddle": true, "energy_kJ_per_mol": -10.5, "changing_bonds_ang": ["Si–O 2.78", "O–H 1.04", "O–H 1.48"]}, {"between": ["the products' complex", "an adduct"], "is_a_saddle": true, "energy_kJ_per_mol": 13.7, "changing_bonds_ang": ["Si–N 3.11"]}, {"between": ["the products' complex", "intermediate 3"], "is_a_saddle": true, "energy_kJ_per_mol": 14.5, "changing_bonds_ang": ["Si–N 3.00", "O–H 1.05", "O–H 1.41", "O–H 1.07", "O–H 1.47"]}]}, "starts_in_the_search": 9691, "series": ["Si–NHSiH₃, with NH₂ or F on the centre, in which what changes is the number of F groups on the centre", "Si–NHSiH₃, with OH or F on the centre, in which what changes is the number of F groups on the centre", "SiF–NHSiH₃, with F or NHSiH₃ on the centre, in which what changes is the number of NHSiH₃ groups on the centre", "SiF₃ bound to N, in which what changes is the group that leaves", "SiF₃ bound to SiH₃ through a bridge, in which what changes is the bridge", "SiF₃–NHSiH₃ with each etchant"], "structures_ang": {"the separate cluster": ["F -2.493 -0.786 0.443", "Si -0.960 -1.150 0.191", "F -0.866 -1.523 -1.352", "F -0.737 -2.488 1.025", "N 0.131 0.044 0.590", "Si 0.981 1.204 -0.412", "H 0.312 0.137 1.595", "H 0.671 2.580 0.040", "H 0.517 0.998 -1.800", "H 2.444 0.985 -0.320"], "the reactants' complex": ["F -2.560 0.971 2.310", "Si -1.529 0.776 1.113", "F -2.157 1.488 -0.169", "F -0.284 1.701 1.496", "N -1.185 -0.827 0.852", "Si -1.297 -2.218 1.903", "O 1.345 2.335 -1.228", "O 2.178 0.013 -0.594", "O 0.174 -1.131 -1.743", "O -0.699 1.263 -2.749", "O 2.273 -0.372 1.962", "H 0.285 -1.868 -2.363", "H -2.117 -3.273 1.263", "H -1.923 -1.774 3.168", "H 0.055 -2.765 2.174", "H 0.574 2.074 -1.789", "H 0.966 2.814 -0.474", "H -0.755 -1.026 -0.067", "H 2.175 -0.148 0.414", "H 1.893 0.990 -0.780", "H 2.007 -1.271 2.216", "H -0.184 -0.369 -2.260", "H -0.764 1.483 -3.692", "H -1.571 1.470 -2.374", "H 1.443 -0.550 -1.024", "H 1.656 0.212 2.433"], "saddle 1": ["F -0.910 -2.721 -0.340", "Si -1.677 -1.311 -0.250", "F -2.618 -1.114 -1.538", "F -2.846 -1.768 0.799", "N -1.057 -0.005 0.613", "Si -1.572 0.591 2.172", "O 2.217 -0.468 -0.397", "O 1.908 -1.507 1.928", "O -0.078 -0.790 -1.728", "O -0.189 1.827 -2.249", "O 1.796 2.031 -0.316", "H -0.077 -1.369 -2.509", "H -0.686 1.738 2.481", "H -1.433 -0.441 3.227", "H -2.983 1.045 2.148", "H -0.267 0.504 0.222", "H 2.100 0.562 -0.296", "H 1.433 -0.745 -0.954", "H 2.515 -2.246 2.098", "H 1.018 -1.880 2.036", "H 1.062 2.104 -0.972", "H -0.151 0.147 -2.067", "H -1.061 2.202 -2.039", "H 0.035 2.178 -3.127", "H 2.096 -0.899 0.529", "H 1.425 2.336 0.528"], "intermediate 1": ["F -1.516 -0.777 -2.213", "Si 0.012 -0.159 -1.892", "F 0.457 -0.398 -3.442", "F 1.594 0.265 -1.492", "N -0.616 1.343 -1.290", "Si 0.343 2.792 -1.029", "O 2.063 -1.492 1.001", "O -1.906 -2.066 0.668", "O 0.704 0.394 2.509", "O 0.203 -1.502 -0.774", "O -1.453 0.510 1.264", "H -1.200 0.853 0.349", "H 1.201 3.130 -2.190", "H -0.621 3.897 -0.805", "H 1.192 2.636 0.173", "H 2.178 -2.349 1.446", "H -1.574 1.535 -1.594", "H 2.947 -1.244 0.682", "H -1.768 -2.706 1.386", "H -2.742 -2.320 0.242", "H 1.272 -0.248 2.019", "H -0.543 0.473 1.817", "H -0.622 -1.857 -0.310", "H 0.985 -1.515 -0.114", "H 1.166 1.246 2.455", "H -1.755 -0.437 1.136"], "saddle 2": ["F -1.602 -0.726 -2.221", "Si -0.068 -0.116 -1.932", "F 0.240 -0.086 -3.528", "F 1.502 0.391 -1.612", "N -0.740 1.290 -1.063", "Si 0.195 2.806 -0.880", "O -1.760 -2.243 0.544", "O 2.110 -1.573 0.628", "O 1.204 0.376 2.301", "O 0.252 -1.513 -0.972", "O -1.253 0.383 1.248", "H -1.011 0.823 0.152", "H -0.787 3.837 -0.475", "H 1.197 2.610 0.187", "H 0.836 3.189 -2.155", "H -1.576 -2.941 1.194", "H -1.696 1.485 -1.383", "H -2.625 -2.465 0.160", "H 2.145 -2.432 1.078", "H 1.862 -0.907 1.320", "H 1.614 1.230 2.081", "H 1.315 0.276 3.261", "H -0.538 -1.942 -0.517", "H 1.103 -1.551 -0.284", "H -0.378 0.357 1.734", "H -1.541 -0.558 1.136"], "intermediate 2": ["F -1.543 1.033 2.095", "Si -1.808 -0.030 0.889", "F -2.144 -1.250 1.974", "F -3.316 -0.100 0.271", "N -1.493 1.459 -0.344", "Si -1.941 1.261 -2.093", "O 1.682 -0.094 -0.861", "O 0.653 -3.014 1.192", "O 1.401 2.385 -0.180", "O 3.035 -1.711 0.552", "O -0.563 -0.838 0.169", "H -2.015 2.264 0.028", "H -1.683 -0.140 -2.471", "H -1.092 2.189 -2.867", "H -3.368 1.612 -2.209", "H 1.732 0.884 -0.595", "H -0.503 1.753 -0.263", "H 2.334 -0.660 -0.289", "H 0.476 -3.209 2.127", "H 0.507 -3.855 0.728", "H 1.693 3.072 -0.801", "H 1.740 2.658 0.688", "H 2.273 -2.247 0.879", "H 3.450 -1.338 1.347", "H -0.267 -1.695 0.578", "H 0.762 -0.386 -0.542"], "held point 1": ["F 2.122 0.937 -3.936", "Si 1.784 0.566 -2.425", "F 2.171 -0.963 -2.263", "F 2.787 1.444 -1.567", "N 1.372 -0.236 0.871", "Si 1.465 -1.950 0.997", "O 0.265 0.898 -2.093", "O -2.175 0.657 0.696", "O -1.542 -0.866 -1.363", "O -1.462 -0.444 2.900", "O -0.602 2.557 0.045", "H -2.239 -1.037 -2.018", "H 0.437 -2.541 0.102", "H 1.232 -2.516 2.358", "H 2.819 -2.377 0.567", "H 0.472 0.228 0.976", "H -0.411 0.194 -1.852", "H -0.219 2.170 -0.770", "H -2.003 -0.001 -0.045", "H -1.882 0.233 1.583", "H -1.570 1.469 0.491", "H -1.168 -1.736 -1.140", "H -2.095 -0.286 3.620", "H -0.613 -0.103 3.227", "H 2.110 0.336 1.278", "H -1.056 3.367 -0.238"], "the products' complex": ["F 0.712 -0.112 1.186", "Si -0.323 -1.182 2.027", "F 0.625 -1.027 3.350", "F -1.345 -2.237 2.877", "N 0.682 -1.234 -1.602", "Si 2.307 -0.400 -1.447", "O 0.752 2.645 0.911", "O -1.578 -0.084 1.807", "O -1.584 1.886 0.184", "O 0.040 -2.340 0.880", "O -1.292 0.801 -2.177", "H 0.400 -1.702 -0.705", "H 3.073 -1.157 -0.442", "H 2.915 -0.492 -2.789", "H 2.036 0.993 -1.064", "H -0.075 -0.558 -1.848", "H 0.759 3.171 1.726", "H -0.686 2.320 0.427", "H -2.433 -0.349 2.178", "H 0.989 1.735 1.183", "H -1.648 1.085 0.825", "H -1.492 1.504 -0.751", "H -0.422 -3.186 0.977", "H 0.678 -1.960 -2.330", "H -0.961 1.422 -2.848", "H -2.128 0.460 -2.536"], "intermediate 3": ["F -1.178 -0.776 -1.486", "Si 0.385 -0.350 -1.115", "F 0.978 -0.866 -2.584", "F 1.913 0.067 -0.575", "N 0.107 1.416 -1.836", "Si 1.330 2.708 -1.460", "O 1.257 0.651 2.552", "O -1.237 -3.021 1.006", "O -2.534 -0.626 1.450", "O 0.619 -2.027 -0.397", "O -0.248 0.282 0.481", "H -0.821 1.737 -1.533", "H 2.591 2.330 -2.121", "H 0.790 3.960 -2.034", "H 1.442 2.810 0.005", "H 1.842 1.418 2.436", "H 0.021 1.323 -2.857", "H 1.856 -0.094 2.724", "H -1.829 -2.259 1.210", "H -1.781 -3.654 0.512", "H -3.338 -0.420 0.946", "H -2.722 -0.356 2.364", "H -0.144 -2.457 0.166", "H 1.462 -2.186 0.059", "H -1.140 -0.023 0.821", "H 0.380 0.413 1.268"]}, "run_times": ["search by a learned potential (OrbMol-v2) plus a model of solvation (26 atoms): 718 s on 32 vCPUs (AMD EPYC).", "convergence of saddles, with the descents to their ends, by B3LYP-D4 in C-PCM water, in PySCF, 8 runs (26 atoms): 292 to 1,052 s each on 8 vCPUs (AMD EPYC, Intel Xeon).", "relaxation of the lowest candidates by B3LYP-D4 in C-PCM water, in PySCF, 5 runs (26 atoms): 328 to 742 s each on 8 vCPUs (AMD EPYC, Intel Xeon).", "vibrations by B3LYP-D4 in C-PCM water, in PySCF, 8 runs (26 atoms): 691 to 903 s each on 16 vCPUs (AMD EPYC, Intel Xeon).", "def2-TZVPD single points in PySCF, in four functionals in SMD water, and in ωB97M-V also in C-PCM and a vacuum, 15 runs (3 to 26 atoms): 18 to 1,072 s each on 4 vCPUs (AMD EPYC).", "search by a learned potential (OrbMol-v2) plus a model of solvation, 4 runs (3 to 10 atoms): 10 to 213 s each on 4 vCPUs (AMD EPYC).", "relaxation of the lowest candidates by B3LYP-D4 in C-PCM water, in PySCF, 5 runs (3 to 16 atoms): 16 to 163 s each on 4 vCPUs (AMD EPYC).", "vibrations by B3LYP-D4 in C-PCM water, in PySCF, 5 runs (3 to 16 atoms): 7 to 362 s each on 4 vCPUs (AMD EPYC).", "search by a learned potential (OrbMol-v2) plus a model of solvation (16 atoms): 562 s on 16 vCPUs (AMD EPYC)."]}